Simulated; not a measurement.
{"case": "Zr in place of Ni at the interface of NiSi(001) on Si(001)", "method": "The results below are calculated by density functional theory, and not measured. Each follows the name of its functional. The learned potential PET-MAD relaxed 264 starting structures. From its lowest and undistorted sites, r²SCAN in our DFT code (PAW, 500 eV, Gaussian smearing of 0.1 eV) relaxed 22 to 0.02 eV/Å on a shifted 3×2 k-mesh, and gave the listed sites' values on 5×4. The slab has a dipole correction. Its two ends are held, at the distance that PET-MAD's relaxation or else the clean cell gave, unless r²SCAN's stress across it was over 0.3 GPa and so reset that. HSE06, also in our DFT code, ran on the whole cell at r²SCAN's structures. Its value is its difference from r²SCAN on 3×2, added to r²SCAN's. Taking that on 2×2 instead moves the energies and shifts that are given by up to 0.03 eV. For 3 of HSE06's sites our DFT code warned that a state with a gap or unpaired electrons might lie lower, which wasn't pursued. Band edges are the bulk crystal's in the same functional, placed in the cell by the potential at its atoms. For the lower density, only each region's lowest site, and any undistorted rival of a distorted one, were relaxed again by r²SCAN in a wider cell, with spin where they had it and values on 2×3. The meshes leave a change of under about 0.03 eV between the densities unresolved. A site has spin only where a moment is given. Nothing has spin–orbit coupling.", "check_against_measurements": "This method failed its check against measurements: r²SCAN missed 14 segregation and partition energies at silicides and germanides by 0.46 eV (root mean square), against 0.28 eV for guessing zero, though nearly all of those rest on one study each and about half weren't at equilibrium. Its shifts at the lowest site missed 22 measured changes in the effective barrier, mostly at unknown densities of dopant, by 0.26 eV, against 0.29 eV for guessing no change, and had the right sign for only 11 of the 15 that were 0.1 eV or more. No measurement tested the segregation energy from the semiconductor's interior, which site is lowest, the barriers themselves, or any value in HSE06 or at the lower density.", "numerical_checks": "In 24 cases at contacts, r²SCAN single points in VASP came within 0.08 eV of our DFT code's for one segregation energy each and any shift, and a finer k-mesh moved those by up to 0.04 eV. A longer search found no lower site for that energy but for a form of Se in Si that only a dense sheet can take. A slab thinner by a fifth moved four dopants' energies at one contact by up to 0.07 eV from the semiconductor's interior and 0.13 eV from the metal's.", "limits": "This is one ordered interface at 0 K, with one dopant atom in each cell. It has no steps, dislocations, vacancies, clusters or second phases, which can dominate a real sample, and nothing tests whether so much of the dopant would dissolve.", "interface": "Calculated figures here are r²SCAN's, unless another method is named. NiSi (MnP type, space group Pnma, with a = 5.11, b = 3.35 and c = 5.57 Å before straining) is laid with its (001) face on Si(001), and its [2 1 0] direction along the semiconductor's [0 1 0]. The semiconductor has r²SCAN's own lattice, and the contact is strained to fit it, by +1.3% along that direction and +2.7% across it, with a shear strain of 0.5%. That leaves it under a mean tension of 3.5 GPa, which a relaxed film lacks. That stress lowers a dopant's energy inside the contact by about 0.11 eV for each 5 Å³ that it adds, and does the opposite for one that shrinks the crystal. This orientation was picked because it fits a small cell, and needn't be the one in which a real film grows. The Si ends in a plane of 5 Si (a whole one has 6), with 1 bond between those atoms. The next plane has 1 Ni, and the one over it 6 Si. At the interface, 1 Si and 1 Ni lie off the contact's own sites, and are counted with it. The bonds from the semiconductor to the contact, up to 1.2 times the sum of the covalent radii, are 8 Si–Ni of 2.30 to 2.79 Å and 7 Si–Si of 2.32 to 2.61 Å. The slab has 30 Å of the semiconductor under 17 Å of the contact. The contact's far face is held on the strained crystal's sites, and is bare. Hydrogen closes every bond of the semiconductor's far face. The learned potential PET-MAD searched over where each crystal ends and how the two lie, with single atoms of Ni and Si added or removed, and r²SCAN relaxed 10 of its lowest structures. The lowest of those was taken. Short anneals with that potential then found no lower arrangement of the same atoms, and in r²SCAN another is only 0.07 eV higher. The search may have missed a lower structure, and kept only abrupt ones, so any mixing or further reaction of the two crystals is left out. The structure wasn't compared with a measured one.", "definitions": "The segregation energy is that of the cell with Zr on the lowest site found at the interface, less that with it on the lowest found in one side's interior, both in place of Ni. It is negative where the dopant prefers the interface, which reaches from about 3.4 Å under the boundary to 3.7 Å over it. The boundary is the height at which Si, below, meets NiSi. The energies in sites count from that lowest site at the interface. Every cell is neutral and has one dopant, so in an interior too the dopants form a sheet. Its carriers can pass to the other side, 1 to 2 nm away, so that reference isn't a bulk crystal's at a set Fermi level. The shift is the doped cell's barrier for electrons less the clean cell's, from the electrostatic potential at the deep atoms of each side, so that it includes any band bending in the first 1 to 2 nm. The barrier for holes changes by as much the other way. A barrier lies between the Fermi level and a band edge of bulk Si, and is negative where the Fermi level is in that band. Zr was also tried in place of Si or as an interstitial, with DFT only where the potential put that near the lowest. Sites that replace different atoms are compared at the chemical potentials that the crystals Si and NiSi set.", "warnings": ["In r²SCAN the fit leaves NiSi under a mean tension of 3.5 GPa, which can move a misfitting dopant's energy there by tenths of an eV from a relaxed film's.", "Some of these results are doubtful; see the notes after them."], "dopant_density_in_1e14_per_cm2": 1.12, "segregation_energy_eV": {"from the interior of NiSi": {"r2SCAN": -2.51, "HSE06": -2.63}}, "electron_barrier_shift_eV": {"r2SCAN": -0.09, "HSE06": -0.12}, "lowest_site_at_the_interface": {"relaxed_in": "r2SCAN", "place": "the third atomic layer of NiSi", "sort": "in place of Ni", "height_over_the_boundary_A": 1.3, "neighbours": "9 Si at 2.62 to 3.11 Å and 4 Ni at 2.91 to 3.29 Å", "replaces_atom": 159, "moved_off_that_site_A": 0.8}, "barriers_eV": {"r2SCAN": {"clean": {"for electrons": 0.67, "for holes": 0.11}, "doped": {"for electrons": 0.58, "for holes": 0.2}}, "HSE06": {"clean": {"for electrons": 0.9, "for holes": 0.25}, "doped": {"for electrons": 0.78, "for holes": 0.37}}}, "at_a_lower_density_in_r2SCAN": {"dopant_density_in_1e14_per_cm2": 0.56, "segregation_energy_eV": {"from the interior of NiSi": -2.53}, "electron_barrier_shift_eV": -0.05, "neighbours_at_the_interface": "9 Si at 2.63 to 3.12 Å and 4 Ni at 2.92 to 3.31 Å"}, "over_all_sorts_of_site_in_r2SCAN": {"lowest_sort": {"at the interface": "in place of Ni", "inside Si": "as an interstitial", "inside NiSi": "in place of Si"}, "segregation_energy_eV": {"from the interior of Si": -3.8, "from the interior of NiSi": -2.13}, "electron_barrier_shift_eV": -0.09}, "sites": [{"relaxed_in": "r2SCAN", "place": "the interior of Si", "sort": "as an interstitial", "height_over_the_boundary_A": -13.6, "neighbours": "10 Si at 2.52 to 2.84 Å", "moment_muB": {"r2SCAN": 2.0}, "counts_as_the_interface": false, "energy_eV": {"r2SCAN": 3.8}, "raises_the_upper_ends_levels_against_the_lowers_by_eV": {"r2SCAN": 0.55}}, {"relaxed_in": "r2SCAN", "place": "the third atomic layer of NiSi", "sort": "in place of Ni", "height_over_the_boundary_A": 1.3, "neighbours": "9 Si at 2.62 to 3.11 Å and 4 Ni at 2.91 to 3.29 Å", "replaces_atom": 159, "moved_off_that_site_A": 0.8, "counts_as_the_interface": true, "energy_eV": {"r2SCAN": 0.0, "HSE06": 0.0}, "electron_barrier_shift_eV": {"r2SCAN": -0.09, "HSE06": -0.12}}, {"relaxed_in": "r2SCAN", "place": "the third atomic layer of NiSi", "sort": "in place of Ni", "height_over_the_boundary_A": 1.4, "neighbours": "9 Si at 2.63 to 2.83 Å and 4 Ni at 2.92 to 3.24 Å", "replaces_atom": 183, "moved_off_that_site_A": 0.7, "largest_move_of_another_atom_A": 0.6, "counts_as_the_interface": true, "energy_eV": {"r2SCAN": 0.06, "HSE06": 0.17}, "electron_barrier_shift_eV": {"r2SCAN": -0.08, "HSE06": -0.11}}, {"relaxed_in": "r2SCAN", "place": "the fourth atomic layer of NiSi", "sort": "in place of Ni", "height_over_the_boundary_A": 1.8, "neighbours": "4 Ni at 2.58 to 3.11 Å and 7 Si at 2.72 to 3.12 Å", "replaces_atom": 152, "moved_off_that_site_A": 0.8, "largest_move_of_another_atom_A": 1.1, "counts_as_the_interface": true, "energy_eV": {"r2SCAN": 0.49}, "electron_barrier_shift_eV": {"r2SCAN": -0.03}}, {"relaxed_in": "r2SCAN", "place": "the fourth atomic layer of NiSi", "sort": "in place of Ni", "height_over_the_boundary_A": 1.9, "neighbours": "5 Ni at 2.61 to 3.38 Å and 7 Si at 2.71 to 3.07 Å", "replaces_atom": 152, "moved_off_that_site_A": 0.7, "largest_move_of_another_atom_A": 1.0, "counts_as_the_interface": true, "energy_eV": {"r2SCAN": 0.53}, "electron_barrier_shift_eV": {"r2SCAN": -0.04}}, {"relaxed_in": "r2SCAN", "place": "the interior of NiSi", "sort": "in place of Ni", "height_over_the_boundary_A": 6.9, "neighbours": "7 Si at 2.56 to 3.05 Å and 6 Ni at 2.65 to 3.39 Å", "replaces_atom": 224, "moved_off_that_site_A": 0.4, "counts_as_the_interface": false, "energy_eV": {"r2SCAN": 2.51, "HSE06": 2.63}}, {"relaxed_in": "r2SCAN", "place": "the interior of NiSi", "sort": "in place of Ni", "height_over_the_boundary_A": 7.0, "neighbours": "7 Si at 2.55 to 2.96 Å and 5 Ni at 2.62 to 3.29 Å", "replaces_atom": 240, "counts_as_the_interface": false, "energy_eV": {"r2SCAN": 2.65}}, {"relaxed_in": "r2SCAN", "place": "the interior of NiSi", "sort": "in place of Si", "height_over_the_boundary_A": 8.2, "neighbours": "7 Ni at 2.46 to 2.97 Å and 6 Si at 2.84 to 3.03 Å", "replaces_atom": 243, "counts_as_the_interface": false, "energy_eV": {"r2SCAN": 2.13}}, {"relaxed_in": "r2SCAN", "place": "the interior of NiSi", "sort": "in place of Si", "height_over_the_boundary_A": 8.3, "neighbours": "7 Ni at 2.47 to 2.94 Å and 6 Si at 2.87 to 3.01 Å", "replaces_atom": 259, "counts_as_the_interface": false, "energy_eV": {"r2SCAN": 2.21}}], "change_in_an_electrons_potential_energy": {"about": "In r²SCAN, with the dopant on that lowest site: the median over the other atoms in slices of 4 Å, against the deep atoms of Si.", "height_over_the_boundary_A": [-29, -26, -22, -18, -14, -10, -5, -2, 2, 6, 10, 14, 16], "eV": [0.0, 0.0, 0.0, 0.0, 0.0, 0.0, -0.01, 0.0, 0.11, 0.1, 0.09, 0.09, 0.1]}, "structures": {"about": "Cartesian positions in Å, both relaxed in r²SCAN. The doped one has the lowest site at the interface, and began from PET-MAD's relaxed structure. Atoms count from 1.", "cell": [[3.8496, 7.6993, 0.0], [-7.6993, 7.6993, 0.0], [0.0, 0.0, 60.9708]], "boundary_z": 37.75, "held_atoms": [1, 2, 9, 10, 17, 18, 25, 26, 33, 34, 41, 42, 49, 50, 51, 52, 53, 54, 55, 56, 57, 58, 59, 60, 204, 205, 206, 207, 220, 221, 222, 223, 236, 237, 238, 239, 252, 253, 254, 255, 268, 269, 270, 271], "clean": ["Si 3.535 7.681 7.873", "Si 0.033 1.907 9.158", "Si -5.745 5.756 10.518", "Si -5.783 7.681 11.877", "Si -0.008 11.530 13.237", "Si -3.854 5.755 14.597", "Si 1.920 9.605 15.958", "Si -1.929 3.830 17.319", "Si -0.315 3.832 7.873", "Si 0.033 5.756 9.159", "Si -5.746 9.605 10.518", "Si 1.917 3.831 11.877", "Si -3.858 7.680 13.237", "Si -3.854 9.605 14.598", "Si -1.929 5.755 15.958", "Si -1.929 7.679 17.318", "Si -0.315 7.681 7.873", "Si 0.033 9.606 9.159", "Si 1.954 5.756 10.518", "Si 1.917 7.681 11.877", "Si -3.858 11.530 13.237", "Si -3.854 13.454 14.597", "Si -1.929 9.605 15.958", "Si -1.929 11.529 17.319", "Si -0.315 11.531 7.873", "Si -3.817 5.756 9.159", "Si -1.896 1.906 10.518", "Si -1.933 3.831 11.877", "Si 3.842 7.680 13.237", "Si -0.005 1.906 14.597", "Si -1.930 13.454 15.958", "Si -5.779 7.679 17.318", "Si -4.165 7.681 7.873", "Si -3.817 9.606 9.159", "Si -1.896 5.756 10.518", "Si -1.933 7.681 11.877", "Si -0.008 3.831 13.237", "Si -0.005 5.755 14.597", "Si -5.779 9.605 15.958", "Si -5.779 11.529 17.319", "Si -4.164 11.531 7.873", "Si -3.816 13.456 9.159", "Si -1.896 9.605 10.518", "Si -1.933 11.530 11.877", "Si -0.008 7.680 13.237", "Si -0.005 9.605 14.598", "Si 1.920 5.755 15.958", "Si 1.920 7.679 17.318", "H 2.062 7.680 7.670", "H -7.448 7.681 6.500", "H 0.252 3.832 6.500", "H -1.788 3.831 7.670", "H -1.788 7.683 7.670", "H 0.252 7.680 6.501", "H -1.788 11.531 7.670", "H -3.599 3.832 6.500", "H -5.638 7.681 7.670", "H -3.597 7.682 6.500", "H -5.637 11.531 7.671", "H -3.597 11.531 6.501", "Si -3.854 15.378 18.679", "Si -0.004 1.904 20.039", "Si -1.928 13.454 21.402", "Si -5.778 7.680 22.763", "Si -0.003 11.527 24.118", "Si -3.856 5.751 25.477", "Si 1.924 9.603 26.849", "Si -1.931 3.830 28.212", "Si -3.853 15.369 29.562", "Si -0.005 3.830 18.680", "Si -0.004 5.755 20.040", "Si -5.779 9.603 21.399", "Si -5.778 11.527 22.759", "Si -3.853 7.681 24.125", "Si -3.852 9.607 25.487", "Si -1.932 5.746 26.836", "Si -1.925 7.673 28.185", "Si -0.009 3.836 29.577", "Si -0.004 7.679 18.678", "Si -0.004 9.603 20.039", "Si 1.921 5.755 21.402", "Si 1.921 7.679 22.764", "Si -3.852 11.526 24.119", "Si -3.852 13.449 25.479", "Si -1.923 9.611 26.846", "Si -1.925 11.536 28.213", "Si -0.003 7.657 29.543", "Si -0.004 11.529 18.680", "Si -3.854 5.755 20.040", "Si 1.921 9.602 21.400", "Si -1.928 3.829 22.758", "Si -3.853 15.379 24.125", "Si -0.003 1.907 25.485", "Si -1.929 13.452 26.841", "Si -5.780 7.679 28.197", "Si -0.003 11.531 29.582", "Si -3.854 7.679 18.678", "Si -3.854 9.603 20.039", "Si -1.929 5.756 21.401", "Si -1.928 7.680 22.763", "Si -0.004 3.827 24.118", "Si -0.004 5.748 25.481", "Si -5.779 9.610 26.848", "Si -5.777 11.531 28.218", "Si -3.848 7.685 29.541", "Si -3.854 11.529 18.680", "Si -3.853 13.454 20.041", "Si -1.929 9.602 21.399", "Si -1.928 11.526 22.758", "Si -0.003 7.679 24.126", "Si 0.000 9.606 25.484", "Si 1.923 5.744 26.839", "Si 1.926 7.666 28.195", "Si -3.847 11.535 29.580", "Si -0.022 1.896 30.914", "Si -5.741 5.768 32.292", "Si -5.772 7.706 33.649", "Si 0.009 11.466 35.071", "Si -4.063 5.712 36.398", "Si -1.727 1.905 37.974", "Si -0.002 5.762 30.946", "Si -5.784 9.593 32.247", "Si -5.773 11.502 33.606", "Si -3.907 7.696 35.088", "Si -3.691 9.689 36.354", "Si -2.002 5.783 37.556", "Si -0.018 9.568 30.900", "Si 1.926 5.772 32.310", "Si 1.911 7.706 33.685", "Si -3.771 11.503 34.866", "Si -3.848 13.397 36.214", "Si -2.267 7.785 38.707", "Si -3.834 5.784 30.920", "Si 1.890 9.587 32.263", "Si -1.997 3.822 33.589", "Si 0.010 0.012 35.015", "Si 0.012 1.956 36.363", "Si -2.168 13.195 37.837", "Si -3.844 9.594 30.916", "Si -1.930 5.791 32.313", "Si -1.928 7.685 33.750", "Si -0.072 3.782 34.877", "Si -0.032 5.691 36.228", "Si -5.747 10.341 37.471", "Si -3.840 13.460 30.950", "Si -1.921 9.555 32.285", "Si -1.840 11.497 33.589", "Si 0.027 7.764 35.120", "Si 0.037 9.645 36.636", "Si 1.928 5.040 37.331", "Ni -5.861 9.662 39.691", "Ni 0.779 4.334 40.373", "Si -3.802 9.717 38.960", "Si -4.628 11.447 40.749", "Ni -2.969 8.458 42.410", "Ni -4.143 10.689 43.003", "Si -5.232 9.022 41.822", "Si 1.263 3.597 43.589", "Ni -0.466 6.515 39.768", "Ni -1.244 9.086 40.318", "Si 1.891 6.129 39.381", "Si 0.825 8.195 40.809", "Ni 2.346 5.218 42.394", "Ni 1.210 7.523 43.044", "Si 0.089 5.824 41.917", "Si -1.030 8.241 43.635", "Ni -2.566 11.567 39.612", "Ni -3.786 13.638 40.447", "Si -0.415 10.983 39.132", "Si -5.179 5.426 40.746", "Ni 0.052 9.830 42.382", "Ni -1.050 12.223 43.012", "Si -2.165 10.650 41.739", "Si -3.324 12.884 43.521", "Ni 2.879 8.185 39.696", "Ni -2.376 2.676 40.278", "Si -6.408 7.429 39.241", "Si -0.033 2.162 40.918", "Ni -6.016 6.835 42.350", "Ni 0.485 1.402 43.096", "Si 3.219 7.462 41.904", "Si -1.842 2.031 43.618", "Ni -3.042 5.229 39.689", "Ni -4.279 7.652 40.189", "Si -1.078 4.114 39.054", "Si -2.252 6.872 41.066", "Ni -0.762 3.649 42.432", "Ni -1.870 5.993 43.142", "Si -2.930 4.332 41.829", "Si -4.090 6.748 43.606", "Ni -1.899 9.864 37.856", "Ni -5.660 9.812 45.120", "Ni 0.883 4.401 45.786", "Si -3.396 9.184 44.576", "Si -4.540 11.441 46.317", "Ni -2.997 8.345 47.832", "Ni -5.662 9.812 50.557", "Ni 0.883 4.413 51.214", "Ni -4.153 10.652 48.504", "Si -3.394 9.131 50.017", "Si -5.266 9.025 47.302", "Si 1.271 3.621 49.037", "Si -4.553 11.446 51.802", "Ni -3.007 8.348 53.259", "Ni -4.162 10.658 53.937", "Si -5.272 9.029 52.725", "Si 1.272 3.640 54.471", "Ni -0.269 6.713 45.117", "Ni -1.424 9.052 45.796", "Si 1.985 6.023 44.569", "Si 0.834 8.346 46.332", "Ni 2.389 5.254 47.828", "Ni -0.272 6.728 50.559", "Ni -1.425 9.032 51.223", "Ni 1.233 7.555 48.509", "Si 1.997 6.041 50.020", "Si 0.123 5.926 47.297", "Si -1.034 8.247 49.049", "Si 0.834 8.366 51.802", "Ni 2.382 5.269 53.259", "Ni 1.227 7.579 53.937", "Si 0.117 5.949 52.725", "Si -1.038 8.259 54.471", "Ni -2.580 11.380 45.085", "Ni -3.731 13.657 45.746", "Si -0.329 10.685 44.543", "Si -1.472 12.988 46.323", "Ni 0.073 9.875 47.836", "Ni -2.580 11.353 50.559", "Ni -3.732 13.654 51.218", "Ni -1.078 12.191 48.509", "Si -0.315 10.665 50.019", "Si -2.190 10.575 47.287", "Si -3.342 12.871 49.044", "Si -1.473 12.986 51.803", "Ni 0.073 9.888 53.259", "Ni -1.082 12.198 53.937", "Si -2.192 10.569 52.725", "Si -3.347 12.879 54.471", "Ni 2.803 8.238 45.111", "Ni -2.222 2.855 45.793", "Si -6.454 7.588 44.573", "Si 0.059 2.181 46.320", "Ni -6.080 6.805 47.826", "Ni 2.806 8.269 50.560", "Ni -2.194 2.874 51.222", "Ni 0.459 1.401 48.505", "Si -6.474 7.587 50.016", "Si 3.204 7.461 47.295", "Si -1.810 2.081 49.048", "Si 0.065 2.207 51.802", "Ni -6.087 6.809 53.259", "Ni 0.458 1.419 53.937", "Si 3.197 7.489 52.725", "Si -1.807 2.100 54.471", "Ni -3.364 5.193 45.120", "Ni -4.494 7.520 45.782", "Si -1.099 4.472 44.618", "Si -2.240 6.822 46.326", "Ni -0.705 3.707 47.825", "Ni -3.352 5.193 50.558", "Ni -4.503 7.495 51.216", "Ni -1.845 6.022 48.505", "Si -1.086 4.501 50.016", "Si -2.967 4.398 47.293", "Si -4.109 6.712 49.042", "Si -2.245 6.828 51.801", "Ni -0.697 3.729 53.259", "Ni -1.852 6.039 53.937", "Si -2.962 4.410 52.725", "Si -4.117 6.719 54.471"], "doped": ["Si 3.535 7.681 7.861", "Si 0.033 1.907 9.146", "Si -5.747 5.756 10.506", "Si -5.791 7.681 11.864", "Si -0.018 11.530 13.224", "Si -3.870 5.756 14.583", "Si 1.903 9.605 15.944", "Si -1.952 3.831 17.304", "Si -0.315 3.832 7.861", "Si 0.033 5.756 9.147", "Si -5.748 9.606 10.505", "Si 1.908 3.831 11.864", "Si -3.868 7.681 13.224", "Si -3.870 9.605 14.584", "Si -1.946 5.755 15.944", "Si -1.952 7.680 17.304", "Si -0.315 7.681 7.861", "Si 0.033 9.606 9.147", "Si 1.952 5.756 10.505", "Si 1.908 7.681 11.864", "Si -3.868 11.530 13.224", "Si -3.870 13.455 14.583", "Si -1.946 9.605 15.944", "Si -1.952 11.530 17.304", "Si -0.315 11.531 7.861", "Si -3.817 5.756 9.147", "Si -1.897 1.906 10.505", "Si -1.941 3.831 11.864", "Si 3.832 7.681 13.224", "Si -0.020 1.906 14.584", "Si -1.946 13.455 15.944", "Si -5.801 7.680 17.304", "Si -4.165 7.681 7.861", "Si -3.817 9.606 9.147", "Si -1.898 5.756 10.505", "Si -1.941 7.681 11.864", "Si -0.018 3.831 13.224", "Si -0.020 5.756 14.583", "Si -5.796 9.605 15.944", "Si -5.801 11.530 17.304", "Si -4.164 11.531 7.861", "Si -3.816 13.456 9.147", "Si -1.898 9.606 10.505", "Si -1.941 11.530 11.864", "Si -0.018 7.681 13.224", "Si -0.020 9.605 14.584", "Si 1.903 5.755 15.944", "Si 1.898 7.680 17.303", "H 2.062 7.680 7.658", "H -7.448 7.681 6.488", "H 0.252 3.832 6.488", "H -1.788 3.831 7.658", "H -1.788 7.683 7.658", "H 0.252 7.680 6.488", "H -1.788 11.531 7.658", "H -3.599 3.832 6.488", "H -5.638 7.681 7.658", "H -3.597 7.682 6.488", "H -5.637 11.531 7.659", "H -3.597 11.531 6.489", "Si -3.878 15.379 18.664", "Si -0.034 1.905 20.024", "Si -1.959 13.455 21.386", "Si -5.814 7.681 22.746", "Si -0.041 11.528 24.103", "Si -3.899 5.754 25.462", "Si 1.880 9.603 26.829", "Si -1.981 3.831 28.189", "Si -3.907 15.371 29.547", "Si -0.028 3.831 18.665", "Si -0.033 5.756 20.025", "Si -5.810 9.604 21.384", "Si -5.814 11.528 22.744", "Si -3.891 7.682 24.108", "Si -3.894 9.607 25.471", "Si -1.977 5.750 26.820", "Si -1.974 7.677 28.174", "Si -0.062 3.837 29.552", "Si -0.028 7.680 18.663", "Si -0.033 9.604 20.024", "Si 1.890 5.755 21.386", "Si 1.885 7.680 22.747", "Si -3.891 11.526 24.103", "Si -3.897 13.450 25.462", "Si -1.967 9.611 26.829", "Si -1.974 11.536 28.195", "Si -0.051 7.663 29.532", "Si -0.028 11.530 18.665", "Si -3.883 5.756 20.025", "Si 1.890 9.604 21.384", "Si -1.965 3.830 22.743", "Si -3.891 15.379 24.108", "Si -0.045 1.907 25.467", "Si -1.975 13.452 26.823", "Si -5.832 7.678 28.181", "Si -0.051 11.532 29.561", "Si -3.878 7.680 18.664", "Si -3.883 9.604 20.024", "Si -1.959 5.756 21.385", "Si -1.964 7.680 22.747", "Si -0.042 3.828 24.103", "Si -0.047 5.751 25.464", "Si -5.823 9.608 26.830", "Si -5.827 11.530 28.198", "Si -3.902 7.683 29.526", "Si -3.878 11.530 18.665", "Si -3.882 13.455 20.025", "Si -1.959 9.603 21.384", "Si -1.964 11.527 22.743", "Si -0.041 7.679 24.108", "Si -0.043 9.606 25.467", "Si 1.877 5.746 26.823", "Si 1.876 7.669 28.179", "Si -3.900 11.533 29.559", "Si -0.085 1.903 30.894", "Si -5.797 5.762 32.265", "Si -5.839 7.703 33.610", "Si -0.079 11.467 35.027", "Si -4.229 5.734 36.300", "Si -1.762 1.869 37.953", "Si -0.054 5.759 30.924", "Si -5.856 9.603 32.232", "Si -5.832 11.506 33.610", "Si -3.973 7.721 35.035", "Si -3.711 9.672 36.358", "Si -2.241 5.648 37.470", "Si -0.073 9.578 30.890", "Si 1.870 5.763 32.289", "Si 1.850 7.697 33.654", "Si -3.839 11.495 34.882", "Si -3.954 13.399 36.227", "Si -2.599 7.700 38.709", "Si -3.884 5.779 30.903", "Si 1.835 9.596 32.257", "Si -2.049 3.834 33.595", "Si -0.056 -0.017 34.976", "Si -0.034 1.899 36.342", "Si -2.259 13.261 37.845", "Si -3.912 9.593 30.898", "Si -1.977 5.788 32.295", "Si -1.986 7.685 33.723", "Si -0.121 3.760 34.903", "Si -0.154 5.700 36.244", "Si -5.792 10.258 37.478", "Si -3.895 13.457 30.927", "Si -1.989 9.555 32.260", "Si -1.927 11.494 33.564", "Si -0.028 7.765 35.097", "Si 0.002 9.661 36.606", "Si 1.840 4.959 37.364", "Ni -5.853 9.678 39.715", "Ni 0.771 4.259 40.343", "Si -3.805 9.766 39.003", "Si -4.610 11.429 40.779", "Ni -2.929 8.421 42.389", "Ni -4.121 10.682 43.007", "Si -5.231 9.021 41.844", "Si 1.274 3.603 43.582", "Zr -0.187 6.654 39.005", "Ni -1.345 9.122 40.277", "Si 2.237 5.800 39.510", "Si 0.767 8.267 40.931", "Ni 2.368 5.221 42.403", "Ni 1.209 7.514 43.083", "Si 0.113 5.871 41.751", "Si -1.015 8.242 43.654", "Ni -2.521 11.563 39.594", "Ni -3.586 13.632 40.566", "Si -0.403 10.983 39.082", "Si -5.113 5.405 40.779", "Ni 0.038 9.862 42.406", "Ni -1.031 12.217 43.024", "Si -2.162 10.659 41.743", "Si -3.302 12.889 43.519", "Ni 2.704 8.071 39.702", "Ni -2.382 2.693 40.325", "Si -6.481 7.514 39.221", "Si -0.086 2.090 40.880", "Ni -5.960 6.839 42.382", "Ni 0.487 1.402 43.092", "Si 3.223 7.461 41.921", "Si -1.829 2.040 43.612", "Ni -3.027 5.241 39.658", "Ni -4.335 7.625 40.244", "Si -1.112 4.015 39.005", "Si -2.090 6.887 40.977", "Ni -0.734 3.651 42.416", "Ni -1.816 6.012 43.096", "Si -2.907 4.355 41.825", "Si -4.043 6.749 43.606", "Ni -1.916 9.735 37.863", "Ni -5.649 9.811 45.110", "Ni 0.886 4.398 45.788", "Si -3.376 9.173 44.563", "Si -4.533 11.442 46.316", "Ni -2.990 8.349 47.837", "Ni -5.657 9.814 50.558", "Ni 0.888 4.414 51.214", "Ni -4.147 10.655 48.504", "Si -3.388 9.131 50.019", "Si -5.255 9.027 47.298", "Si 1.279 3.625 49.038", "Si -4.549 11.447 51.803", "Ni -3.007 8.349 53.259", "Ni -4.162 10.658 53.937", "Si -5.272 9.029 52.725", "Si 1.272 3.640 54.471", "Ni -0.256 6.709 45.129", "Ni -1.418 9.049 45.806", "Si 1.996 6.012 44.580", "Si 0.846 8.349 46.335", "Ni 2.399 5.256 47.828", "Ni -0.266 6.730 50.560", "Ni -1.418 9.036 51.223", "Ni 1.246 7.558 48.511", "Si 2.003 6.041 50.020", "Si 0.131 5.924 47.306", "Si -1.024 8.248 49.051", "Si 0.840 8.367 51.802", "Ni 2.382 5.269 53.259", "Ni 1.227 7.579 53.937", "Si 0.117 5.949 52.725", "Si -1.038 8.259 54.471", "Ni -2.569 11.380 45.089", "Ni -3.718 13.658 45.747", "Si -0.319 10.689 44.571", "Si -1.452 12.993 46.315", "Ni 0.082 9.878 47.833", "Ni -2.577 11.354 50.557", "Ni -3.727 13.655 51.217", "Ni -1.065 12.193 48.502", "Si -0.311 10.667 50.016", "Si -2.184 10.579 47.290", "Si -3.331 12.873 49.042", "Si -1.469 12.988 51.803", "Ni 0.073 9.888 53.259", "Ni -1.082 12.198 53.937", "Si -2.192 10.569 52.725", "Si -3.347 12.879 54.471", "Ni 2.809 8.238 45.111", "Ni -2.200 2.866 45.791", "Si -6.436 7.589 44.574", "Si 0.070 2.180 46.320", "Ni -6.067 6.805 47.824", "Ni 2.814 8.270 50.560", "Ni -2.192 2.873 51.220", "Ni 0.471 1.404 48.503", "Si -6.467 7.587 50.015", "Si 3.216 7.462 47.293", "Si -1.801 2.081 49.046", "Si 0.069 2.208 51.802", "Ni -6.087 6.809 53.259", "Ni 0.458 1.419 53.937", "Si 3.197 7.489 52.725", "Si -1.807 2.100 54.471", "Ni -3.329 5.200 45.111", "Ni -4.474 7.522 45.786", "Si -1.079 4.483 44.590", "Si -2.225 6.826 46.338", "Ni -0.694 3.707 47.828", "Ni -3.346 5.193 50.558", "Ni -4.501 7.496 51.218", "Ni -1.839 6.023 48.514", "Si -1.080 4.500 50.017", "Si -2.951 4.401 47.293", "Si -4.101 6.714 49.046", "Si -2.241 6.829 51.802", "Ni -0.697 3.729 53.259", "Ni -1.852 6.039 53.937", "Si -2.962 4.410 52.725", "Si -4.117 6.719 54.471"]}, "notes_on_the_results": {"warnings": ["Inside NiSi, r²SCAN puts Zr 0.38 eV lower in place of Si, so the main value from there isn't counted from its lowest site."]}, "run_times": ["r²SCAN relaxation in our DFT code, 30 runs (271 to 272 atoms): 334 to 1,292 s each on 16 vCPUs (AMD EPYC, Intel Xeon).", "search of the dopant's sites with the learned potential PET-MAD (271 atoms): 1,720 s on 16 vCPUs (Intel Xeon).", "r²SCAN single point in our DFT code, 10 runs (2 to 271 atoms): 3 to 377 s each on 16 vCPUs (AMD EPYC).", "r²SCAN single point in our DFT code, 14 runs (271 to 542 atoms): 414 to 991 s each on 32 vCPUs (AMD EPYC).", "r²SCAN relaxation in our DFT code (272 atoms): 659 s on 32 vCPUs (AMD EPYC).", "run in our DFT code that needed a larger machine (272 atoms): 704 s on 60 vCPUs (AMD EPYC).", "r²SCAN single point in our DFT code (272 atoms): 1,140 s on 60 vCPUs (Intel Xeon).", "HSE06 single point in our DFT code, 4 runs (271 atoms): 543 to 1,128 s each on 60 vCPUs (Intel Xeon).", "HSE06 single point in our DFT code, 4 runs (271 atoms): 406 to 503 s each on 32 vCPUs (AMD EPYC).", "r²SCAN relaxation in our DFT code, 4 runs (542 atoms): 538 to 837 s each on 60 vCPUs (AMD EPYC, Intel Xeon).", "r²SCAN band edges of a bulk crystal in our DFT code, 2 runs (2 atoms): 5 s each on 16 vCPUs (AMD EPYC).", "HSE06 band edges of a bulk crystal in our DFT code (2 atoms): 7 s on 16 vCPUs (AMD EPYC)."]}